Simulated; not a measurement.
{"formula": "Sc3Ru2RhSn3", "space_group": "P-62m", "property": "Mössbauer parameters", "of": {"nucleus": "119Sn"}, "method": {"name": "r²SCAN", "program": "dft", "known_error": "In our tests its isomer shifts missed 27 measured ones by 0.12 mm/s on average, and its splittings were typically a quarter off, and too large for tin(II)."}, "notes": ["The parameters are for atoms at rest. Velocities are for the γ ray of 23.87 keV. The splitting has the sign of eQVzz, for the excited level's tabulated quadrupole moment Q of −132 mb (Stone, IAEA, INDC(NDS)-0833, 2021).", "The isomer shift is against CaSnO₃ or SnO₂, from the density at the nucleus by a straight line that is fitted to the measured shifts of 27 sites. How well it ranks similar crystals hasn't been tested.", "Spin–orbit coupling is left out, which can move the gradients at and beside Sn. In our tests it moved some heavy elements' by next to nothing, and Bi's in Bi₂Se₃ by over half."], "structure": {"cell": {"a": 7.547, "c": 3.397}, "sites": [["Sc", "3f", 0.3918, 0, 0], ["Ru", "2d", "1/3", "2/3", 0.5], ["Rh", "1a", 0, 0, 0], ["Sn", "3g", 0.7219, 0, 0.5]], "relaxed_in": "r²SCAN", "starting_structure": "a calculated one from the Alexandria database"}, "values": {"sites": {"Sn": {"isomer_shift_mm_per_s": 1.66, "quadrupole_splitting_mm_per_s": -1.19, "Vzz_1e21_V_per_m2": 14.3, "asymmetry": 0.18, "Vzz_axis": "along c"}}}, "ground_state": {"method": "r²SCAN", "program": "dft", "energy_above_hull_meV_per_atom": 74, "magnetic_order": "none"}, "notes_on_the_results": {"notes": ["By Löwdin's projections, Sn's valence shell holds 1.36 s and 2.96 p electrons, of which the p orbital along the axis of Vzz holds 0.89 electrons, and the two across it 1.03 each on average. These counts move charge from anions to cations, so they compare only between sites with like neighbours, and to about 0.03 electron. In our tests an imbalance of under 0.2 electron followed the gradient poorly. In a few test crystals an s electron was worth about +3.6 mm/s of shift, and a p electron −0.4."]}, "run_times": {"this_property": ["r²SCAN single point with electric field gradients (9 atoms, 2,904 k-points): 20 s on 16 vCPUs (AMD EPYC).", "r²SCAN single point with electric field gradients (9 atoms, 1,539 k-points): 46 s on 4 vCPUs (AMD EPYC).", "r²SCAN single point (9 atoms, 735 k-points): 42 s on 4 vCPUs (Intel Xeon).", "Together these used 11 vCPU-minutes."]}}